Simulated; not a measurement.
{"property": "how strain changes a hop's barrier", "host": "wurtzite BeO", "formula": "BeO", "defect": "S on a site of O paired with a vacancy of O", "symbol": "S_O–v_O", "method": "Plane-wave PAW DFT, in a supercell of 224 sites with one k-point away from Γ, Gaussian smearing of 0.01 eV and no symmetry, at 0 K and without vibrations, dispersion or spin–orbit coupling. The starts are the lowest form and the highest saddle of the lowest path for long-range travel that a search with elastic bands had found in r²SCAN, without strain and with an older build. That path keeps the vacancy within 3.8 Å of the guest. r²SCAN relaxed the atoms to 0.005 eV/Å without strain, and to 0.01 at each strain of the series. The saddle, to twice those forces, came from a minimum-mode search that tested its curvature and order once but not its ends, and was mostly followed by relaxations across that mode and our own Newton steps along it. HSE06 and PBEsol each moved the atoms again, without strain. Each method has its own lattice and elastic constants, and its cutoff's middle is 570 eV in r²SCAN, 510 eV in HSE06 and 510 eV in PBEsol. Each relaxed cell was searched for lower electronic states. A strained one starts from the unstrained structure and magnetic order, so another form may come lower under strain. Dipoles come from the stress less the perfect supercell's, averaged over the defect's own symmetry.", "known_error": "This kind missed its check against measurements. The main methods missed five measured migration volumes, all small, by 93% of their mean size on average. Only one was in a host with a gap, germanium, where r²SCAN has the right sign but over twice the size. No saddle's anisotropy was checked. A migration volume can depend on the supercell's size, mostly in oxides and Ge. In r²SCAN a larger supercell changed 13 of 77 migration volumes by over 10% and 0.5 Å³, with a median of 19% among those. Ten of them were among the 32 in oxides, and two among the five in Ge.", "definitions": "Strain and stress are positive in tension. The conventional cell's a lies along x and its b in the plane of x and y, and tensors are listed as xx, yy, zz, yz, xz and xy. The elastic dipole is minus the formation energy's slope in the strain, with the atoms' chemical potentials fixed. The relaxation volume is that energy's slope in the pressure, where 1 Å³ is 6.24 meV/GPa. It's the crystal's change of volume at a fixed number of sites. An atom's listed neighbours are only its nearest, and may leave out bonds that are over about a tenth longer. So these volumes and the series leave out the new site that a vacancy's atom may take elsewhere, which its formation volume and enthalpy would include. The barrier is the saddle's energy over the lowest form's, which needn't lie beside it, and leaves out the defect's formation. The migration dipole is the saddle's less the mean over the lowest form's orientations, and a positive migration volume means that pressure raises the barrier. Under biaxial strain the crystal is a film on the named plane with a free face, and under uniaxial stress a bar along the named direction with free sides, both by linear elasticity. Slopes are for the printed orientation under each equivalent plane or direction. The series takes at each sign the one that lowers the energy most, as if the defect could turn, and does so for the form and the saddle separately, so it gives the easiest copy of this hop, which needn't be enough for long-range travel. The barrier's slopes hold only while a strain splits the lowest form's orientations by less than kT.", "notes": ["Another saddle on the path lay within 0.15 eV of this one, and could become the highest under strain.", "Another form lay within 0.15 eV of the lowest, and could fall below it under strain.", "This charge needn't be the stable one at a given Fermi level.", "Without strain, one such path runs only within one plane, or any equivalent one, and the search found none as low that spreads further.", "In r²SCAN the search for lower electronic states lowered the saddle by 0.32 eV, and the values are for that lower state."], "host_crystal": {"space_group": "P6_3mc", "a_b_c_Å": {"r²SCAN": [2.691, 2.691, 4.371], "HSE06": [2.684, 2.684, 4.357], "PBEsol": [2.692, 2.692, 4.371]}, "volume_per_atom_Å3": {"r²SCAN": 6.85, "HSE06": 6.8, "PBEsol": 6.86}, "bulk_modulus_GPa": {"r²SCAN": 225, "HSE06": 228, "PBEsol": 217}, "elastic_constants_in_r²SCAN_GPa": {"C11": 462, "C12": 125, "C13": 87, "C33": 501, "C44": 149, "C66": 168}, "band_gap_eV": {"r²SCAN": 8.56, "HSE06": 9.65, "PBEsol": 7.52}, "gap_under_pressure_meV_per_GPa": {"r²SCAN": 49.3, "HSE06": 50.0, "PBEsol": 48.1}}, "lowest_form": {"charge": 0, "net_spin_μB": 0, "structure_in_r²SCAN": {"point_group_within_0.1_Å": "m", "in_words": "One S has 4 Be at 1.92 to 1.96 Å, and lies on a site of O, which in the perfect crystal has 4 neighbours at a mean 1.65 Å. A site of O, which in the perfect crystal has 4 neighbours at a mean 1.65 Å, is empty, with 4 Be at 1.48 to 1.66 Å from its middle. The host's other largest moves are Be by 0.35 Å.", "nearest_atoms_Å": ["S -0.65 0.38 -1.07", "Be 0.90 -0.52 -0.38", "Be 0.68 -1.91 1.60", "Be 1.99 0.36 1.60", "Be -0.71 0.41 1.57", "Be -2.26 -0.51 -0.48", "Be -0.69 2.21 -0.48", "Be -0.68 0.39 -3.03"]}, "elastic_dipole_eV": {"r²SCAN": [16.6, 15.5, 12.8, 0.5, -0.8, -0.9], "HSE06": [16.3, 15.2, 12.7, 0.4, -0.8, -0.9], "PBEsol": [15.0, 14.0, 11.6, 0.4, -0.6, -0.9]}, "relaxation_volume_Å3": {"r²SCAN": 10.7, "HSE06": 10.4, "PBEsol": 10.0}}, "saddle": {"charge": 0, "net_spin_μB": 0, "structure_in_r²SCAN": {"point_group_within_0.1_Å": "1", "in_words": "One S has 4 Be at 1.91 to 1.94 Å, and lies on a site of O, which in the perfect crystal has 4 neighbours at a mean 1.65 Å. One O lies between the sites, with 1 Be at 1.51 Å and 1 Be at 1.75 Å. A site of O, which in the perfect crystal has 4 neighbours at a mean 1.65 Å, is empty, with 4 Be at 1.55 to 1.74 Å from its middle. A site of O, which in the perfect crystal has 4 neighbours at a mean 1.65 Å, is empty, with 3 Be at 1.55 to 1.74 Å and 1 Be at 1.96 Å from its middle. The host's other largest moves are Be by 0.42 Å and Be by 0.31 Å. The largest moments, in μB, are -0.21 on Be, 0.20 on Be, -0.10 on Be and 0.10 on Be.", "nearest_atoms_Å": ["S -0.41 1.39 1.63", "O -0.02 -0.35 -0.71", "Be 0.88 -1.21 0.16", "Be -0.52 1.28 -0.31", "Be -0.39 -1.54 -2.11", "Be 0.85 0.57 -2.13", "Be -1.81 -0.79 0.05", "Be -0.44 -3.32 0.12", "Be 2.31 1.48 0.09", "Be 1.12 0.50 2.33", "Be -0.45 3.20 2.32", "Be -2.00 0.54 2.33"]}, "Bader_charges_and_volumes_in_r²SCAN": "S -1.70 e and 19.6 Å³; O -2.11 e and 14.8 Å³", "elastic_dipole_eV": {"r²SCAN": [23.6, 21.7, 19.7, -2.8, 1.8, -5.6], "HSE06": [23.4, 21.5, 19.7, -2.8, 1.8, -5.5], "PBEsol": [20.9, 20.7, 18.6, -3.5, 2.1, -5.8]}, "relaxation_volume_Å3": {"r²SCAN": 15.5, "HSE06": 15.2, "PBEsol": 14.8}}, "hop": {"largest_moves_between_its_ends": "O by (1.4, 2.3, -0.1) Å", "barrier_eV": {"r²SCAN": 4.99, "HSE06": 5.13, "PBEsol": 4.74}, "migration_dipole_eV": {"r²SCAN": [7.5, 5.7, 7.0, -2.8, 1.8, -5.6], "HSE06": [7.7, 5.7, 7.0, -2.8, 1.8, -5.5], "PBEsol": [6.4, 6.2, 7.0, -3.5, 2.1, -5.8]}, "migration_volume_Å3": {"r²SCAN": 4.8, "HSE06": 4.8, "PBEsol": 4.8}, "slopes_of_the_barrier": {"meV_per_%_of_biaxial_strain": {"(0 0 1)": {"r²SCAN": -108, "HSE06": -109, "PBEsol": -100}}, "meV_per_%_of_strain_under_uniaxial_stress": {"[1 0 0]": {"r²SCAN": -52, "HSE06": -53, "PBEsol": -38}, "[1 1 0]": {"r²SCAN": 25, "HSE06": 25, "PBEsol": 26}, "[0 1 0]": {"r²SCAN": -95, "HSE06": -95, "PBEsol": -99}}}, "classical_rates_with_an_assumed_prefactor_of_1e13_per_s": {"at_400_°C": {"log10_of_hops_per_s": {"r²SCAN": -24.4, "HSE06": -25.4, "PBEsol": -22.5}, "factor_at_1_GPa_of_pressure": {"r²SCAN": 0.6, "HSE06": 0.6, "PBEsol": 0.6}, "range_of_the_methods_in_decades": 2.9}}}, "agreement_of_the_methods": "Each of the defect's volumes and slopes has 3 methods. Of the 7 that aren't close to zero, they agree on every sign, and their range is a median 5% of the largest size.", "series_in_r²SCAN": {"hydrostatic_pressure": {"volume_change_%": [-1.5, 0.0, 1.5], "pressure_GPa": [3.47, 0.0, -3.27], "lowest_form": {"change_in_formation_energy_meV": [224, 0, -224], "mean_distance_from_S_to_its_4_nearest_Be_Å": [1.922, 1.93, 1.939], "mean_distance_from_an_empty_site_of_O_to_its_neighbours_Å": [1.576, 1.592, 1.608]}, "saddle": {"change_in_formation_energy_meV": [325, 0, -325], "mean_distance_from_S_to_its_4_nearest_Be_Å": [1.923, 1.932, 1.94], "mean_distance_from_an_empty_site_of_O_to_its_neighbours_less_any_that_has_left_its_site_Å": [1.681, 1.695, 1.708]}, "barrier_eV": [5.096, 4.995, 4.894]}, "biaxial_strain_on_(0 0 1)": {"strain_%": [-2.0, -1.0, 0.0, 1.0, 2.0], "stress_GPa": [-12.19, -5.82, 0.0, 5.32, 10.16], "volume_change_per_unit_strain": 1.65, "lowest_form": {"change_in_formation_energy_meV": [543, 274, 0, -278, -561], "mean_distance_from_S_to_its_4_nearest_Be_Å": [1.91, 1.92, 1.93, 1.941, 1.953], "mean_distance_from_an_empty_site_of_O_to_its_neighbours_Å": [1.554, 1.572, 1.592, 1.611, 1.631]}, "saddle": {"change_in_formation_energy_meV": [749, 380, 0, -389, -788], "mean_distance_from_S_to_its_4_nearest_Be_Å": [1.914, 1.922, 1.932, 1.941, 1.952], "mean_distance_from_an_empty_site_of_O_to_its_neighbours_less_any_that_has_left_its_site_Å": [1.668, 1.681, 1.695, 1.708, 1.721]}, "barrier_eV": [5.201, 5.101, 4.995, 4.884, 4.768]}, "uniaxial_stress_along_[1 0 0]_unless_another_is_named": {"strain_%": [-1.0, 0.0, 1.0], "stress_GPa": [-4.33, 0.0, 4.08], "volume_change_per_unit_strain": 0.62, "lowest_form": {"direction": ["[1 1 0]", null, "[1 0 0]"], "change_in_formation_energy_meV": [89, 0, -112], "mean_distance_from_S_to_its_4_nearest_Be_Å": [1.927, 1.93, 1.935], "mean_distance_from_an_empty_site_of_O_to_its_neighbours_Å": [1.585, 1.592, 1.6]}, "saddle": {"direction": ["[1 1 0]", null, "[0 1 0]"], "change_in_formation_energy_meV": [77, 0, -203], "mean_distance_from_S_to_its_4_nearest_Be_Å": [1.928, 1.932, 1.935], "mean_distance_from_an_empty_site_of_O_to_its_neighbours_less_any_that_has_left_its_site_Å": [1.69, 1.695, 1.699]}, "barrier_eV": [4.983, 4.995, 4.904]}}, "run_times": ["r²SCAN relaxation and search for lower states of the perfect supercell, in the DFT code (224 atoms): 176 s on 8 vCPUs (AMD EPYC).", "r²SCAN relaxation and search for lower states, in the DFT code (223 atoms): 122 s on 8 vCPUs (AMD EPYC 9755).", "r²SCAN relaxations and searches for lower states under strain of the perfect supercell, in the DFT code, 5 runs (224 atoms): 192 to 613 s each on 8 vCPUs (AMD EPYC).", "r²SCAN relaxations and searches for lower states under strain, in the DFT code (223 atoms): 917 s on 8 vCPUs (AMD EPYC 9755).", "r²SCAN saddle search and search for lower states, in the DFT code (223 atoms): 2,651 s on 8 vCPUs (AMD EPYC 9755).", "r²SCAN saddle searches and searches for lower states under strain, in the DFT code (223 atoms): 3,010 s on 8 vCPUs (AMD EPYC 9755).", "HSE06 relaxation and search for lower states of the perfect supercell, in the DFT code (224 atoms): 24 s on one H200.", "HSE06 relaxation and search for lower states, in the DFT code (223 atoms): 31 s on one H100.", "HSE06 saddle search and search for lower states, in the DFT code (223 atoms): 97 s on one H100.", "PBEsol relaxation and search for lower states of the perfect supercell, in the DFT code (224 atoms): 72 s on 8 vCPUs (AMD EPYC).", "PBEsol relaxation and search for lower states, in the DFT code (223 atoms): 101 s on 8 vCPUs (AMD EPYC 9755).", "PBEsol saddle search and search for lower states, in the DFT code (223 atoms): 1,020 s on 8 vCPUs (AMD EPYC 9755)."]}